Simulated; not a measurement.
{"formula": "Tl2CuS6", "space_group": "C2/c", "property": "electric field gradients and quadrupole couplings", "method": {"name": "r²SCAN+rVV10", "program": "dft", "known_error": "In our tests on 74 crystals, 83 quadrupole couplings of various elements lay typically 10% from the measured ones, and within 25% four times in five, though small ones can be far off."}, "notes": ["The gradients are for atoms at rest. Vzz is the tensor's principal value of largest size. A coupling is the size of eQVzz/h, for the isotope's tabulated quadrupole moment Q (Stone, IAEA, INDC(NDS)-0833, 2021). A site's number counts its element's sites in the structure's order.", "Spin–orbit coupling is left out, which can move the gradients at and beside Tl. In our tests it moved some heavy elements' by next to nothing, and Bi's in Bi₂Se₃ by over half.", "We haven't compared a gradient at Tl with measurement, so the known error doesn't cover it."], "caution": "Some of these results are doubtful; see the notes after them.", "values": {"sites": {"Tl": {"Vzz_1e21_V_per_m2": -4.23, "asymmetry": 0.97}, "Cu": {"Vzz_1e21_V_per_m2": -4.15, "asymmetry": 0.23, "Vzz_axis": "at 39° to its shortest bond (to S)", "isotope": "63Cu", "quadrupole_coupling_size_MHz": 22.1, "highest_NQR_line_MHz": 11.1}, "S1": {"Vzz_1e21_V_per_m2": 21.2, "asymmetry": 0.44, "isotope": "33S", "quadrupole_coupling_size_MHz": 35.6, "highest_NQR_line_MHz": 18.4}, "S2": {"Vzz_1e21_V_per_m2": 14.5, "asymmetry": 0.71, "isotope": "33S", "quadrupole_coupling_size_MHz": 24.4, "highest_NQR_line_MHz": 13.2}, "S3": {"Vzz_1e21_V_per_m2": -17.8, "asymmetry": 0.84, "isotope": "33S", "quadrupole_coupling_size_MHz": 29.8, "highest_NQR_line_MHz": 16.6}}}, "structure": {"cell": {"a": 12.499, "b": 11.984, "c": 7.376, "beta": 106.34}, "sites": [["Tl", "8f", 0.2088, 0.0584, 0.4054], ["Cu", "4e", 0, 0.8253, 0.25], ["S", "8f", 0.0346, 0.0799, 0.0226], ["S", "8f", 0.1461, 0.2938, 0.816], ["S", "8f", 0.2278, 0.3004, 0.1992]], "relaxed_in": "r²SCAN+rVV10", "starting_structure": "a calculated one from the Alexandria database"}, "ground_state": {"method": "r²SCAN+rVV10", "program": "dft", "energy_above_hull_meV_per_atom": 109, "magnetic_order": "none"}, "notes_on_the_results": {"notes": ["By Löwdin's projections, Cu's d orbitals hold 9.65 electrons, and dxy + dx²−y² − (dxz + dyz)/2 − dz² is −0.12, with z along the axis of Vzz. These counts move charge from anions to cations, so they compare only between sites with like neighbours, and to about 0.03 electron. A positive imbalance makes Vzz more positive, but uneven p orbitals, which aren't counted, often outweigh it.", "At Tl, S1, S2 and S3, a coarser mesh of k-points may change the gradient by up to a quarter, or by 0.04 × 10²¹ V/m² where it is small.", "Where the asymmetry is near 1, Vzz's sign and axis say little."]}, "run_times": {"this_property": ["r²SCAN+rVV10 single point with electric field gradients, 2 runs (18 atoms): 24 s (180 k-points) and 54 s (405 k-points) on 16 vCPUs (Intel Xeon).", "r²SCAN+rVV10 single point (18 atoms, 180 k-points): 45 s on 16 vCPUs (Intel Xeon).", "Together these used 33 vCPU-minutes."]}}